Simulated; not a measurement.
{"formula": "La2MgIn2", "space_group": "P4/mbm", "property": "magnetic moments under pressure", "method": {"name": "r²SCAN, from cells of slightly less and more volume with the shape and atoms relaxed, at 0 K", "program": "dft", "known_error": "In our tests of r²SCAN on three strongly magnetic metals, the net moment's fall with pressure was within 12% of the measured one in two of them, but three times too small in YFe₂, and in 29 crystals whose d ln m/d ln V was 1 or more, another meta-GGA found no magnetic order in half, and typically differed by a factor of two in the rest."}, "caution": "The crystal's structure or ground state is in some doubt; see the notes after the results.", "structure": {"cell": {"a": 7.907, "c": 4.941}, "sites": [["La", "4g", 0.165, 0.665, 0], ["Mg", "2b", 0, 0, 0.5], ["In", "4h", 0.3649, 0.8649, 0.5]], "relaxed_in": "r²SCAN", "starting_structure": "a calculated one from the Alexandria database"}, "values": {"log_moment_slope_with_log_volume": 0.08, "hydrostatic_bulk_modulus_GPa": 46.5}, "ground_state": {"method": "r²SCAN", "program": "dft", "energy_above_hull_meV_per_atom": 61, "magnetic_order": "ferromagnetic"}, "notes_on_the_results": {"notes": ["With 2% less and more volume (steps of 0.02 in ln V), and the shape and atoms relaxed, in the same magnetic order, the pressure changes by +0.96 and −0.90 GPa, which is a bulk modulus of 46.5 GPa. Each 1% of volume changes a by 0.41% and c by 0.18%.", "The integral of the spin density's size, which is 0.13 μB per atom, changes by −0.10% when squeezed and by +0.23% when stretched, so d ln m/d ln V is 0.08. The net moment changes by +0.008 and −0.007 μB per formula unit.", "The remaining notes are on the crystal's structure and ground state.", "DFT often gives a metal weak moments that the real one lacks, so this one's may not be real."]}, "run_times": {"this_property": ["r²SCAN relaxation in a fixed cell, 5 runs (10 atoms, 300 k-points, spin-polarised): from 32 s (1 step) to 49 s (2 steps) on 16 vCPUs (Intel Xeon), summing to 3.5 min."]}}